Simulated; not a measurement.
{"film": "amorphous In–Ga–Zn oxide (In:Ga:Zn = 2:2:1)", "defect": "one added H", "series": "Added H atoms in amorphous In–Ga–Zn oxide (In:Ga:Zn = 2:2:1), from site to site", "method": "Plane-wave PAW DFT in our DFT code, at the one k-point (¼, ¼, ¼) and at the film's own fixed lattice. r²SCAN found the structures, with the middle of a smooth cutoff at 330 eV in the searches and then at 540 eV. HSE06, DD-PBE0 and HISS are single points at those structures, at 510 eV. DD-PBE0 has 1/ε∞ = 0.278 of exact exchange, by the film's calculated ε∞, and HISS is a double range-separated hybrid. An even number of electrons was relaxed without spin, and then tested for a lower magnetic state in r²SCAN, but in the hybrids only at saddles with a narrow gap. \"HSE06, relaxed\" is no single point, but has each structure converged again in HSE06. At each charge DFT relaxed starting structures about the site, and for a full shell that stayed there a learned potential proposed more. The lowest form at the site was taken, which needn't be the lowest in the cell. Where hops were searched, it then settled, step by step, into any lower minimum that it reaches with its electrons kept, either over less than 0.2 eV or, if that minimum is no hop away, by a way no higher than its lowest hop. Values are for the settled form unless they say otherwise. H was searched throughout one sphere, of radius 3.5 Å about an O, so its forms lie at different places. At +1 it's a hydroxyl. At −1 it was searched as H⁻ on metal, and separately as a hydroxyl beside two electrons that metals trap within 4.2 Å of the H, and a level takes the lower of those in each method unless it says otherwise. That second search mostly began by drawing two metals together as the O between them made way. It had no learned potential, hops or settling, so how fast its form arises is unknown, and charge 0 wasn't started from it. A formation energy has the Fermi level at the conduction edge, counts O from ½O₂ and H from ½H₂ at rest, and has Kumagai and Oba's correction for a charge's images. A level (q/q′) is the Fermi level at which those charges tie. Levels are counted from the same method's conduction edge in the perfect cell, with its atoms at rest, so a negative one is in the gap and a positive one in the band. That edge is at Γ, from a 2×2×2 mesh. Electrons that spread over more than a quarter of the atoms are the band's, and give no value. Atoms' shares and charges, lengths and harmonic wavenumbers are r²SCAN's. A free energy adds the ideal gas and three modes for each atom that comes or goes, and no other change in the film's vibrations or edges. To see whether the glass itself had relaxed, each full shell's form was undone, with any missing O put back in the best of up to 25 holes. A form one hop away wasn't, and may include such a gain. It's the end of one of the lowest few hops, and others may end lower. In, Ga and Zn count as bonded to O within 2.65, 2.35 and 2.5 Å, and to H within 2.45, 2.2 and 2.25. A bond to O is broken or made if it passes that by 0.15 Å on both sides. Coordinates are in Å from the O, the vacant site, the H or the middle of two H.", "film's_making": "The film is modelled by 8 cubic, periodic and stoichiometric cells of 168 atoms, with no surface and no hydrogen of their own. A learned potential cooled each from a melt, at 10 K/ps from 1,900 to 700 K, at no pressure. r²SCAN relaxed the cells to zero pressure, though a cube keeps a shear stress of about 1 GPa, and aged them: it put a vacancy (neutral, and +2) or a proton at each O, or a hydride beside each metal atom, relaxed, undid that and relaxed again, and kept any form that was over 0.04 eV lower with no O–O or metal–metal bond. A wider search can still find lower ones. A sputtered or ALD film isn't made so, and its structure may differ.", "known_errors": "At 34 sites r²SCAN's search was repeated with twice the effort and another seed. Of their 60 forms, 49 kept their energy within 0.05 eV. Seven came out lower, by up to 0.4 eV (about 30% of r²SCAN's gap), and four higher, by up to 0.75. Forms in five compositions were relaxed again in cells eight times as large, in r²SCAN at the lower cutoff and with no new search. Some bare vacancies then gave their electrons to the band, and fell by 0.4 to 1.5 eV (30% of r²SCAN's gap or more), so the small cell can hold forms that a film wouldn't. They were all three neutral ones whose filled level lay within 0.3 eV of the conduction edge, three of 13 from there to 0.7, and seven of nine at +1 within 0.6, but none of 13 deeper forms. With electrons kept at the defect, 39 levels moved by 0.05 eV (root mean square; 4% of that gap), and 81 formation energies by 0.06, but 20 others, in which more than five atoms move over 0.5 Å, by 0.18 (15%). At the same structures, 16 r²SCAN levels differed in VASP by 0.04 eV, and 40 formation energies by 0.07 (root mean squares; 3 and 5% of the gap). From each method's conduction edge, 29 levels lay on average 0.57 eV higher in r²SCAN than in the RPA with G₀W₀'s edge, and 0.40 higher in HSE06 (19 and 14% of G₀W₀'s gap). DD-PBE0's and HISS's differed from the RPA's by 2 and 5% of it (root mean squares), though their gaps are 17% wider. Those tests were made before the hydroxyl was searched at −1. With about twice the starts its energy stayed within 0.05 eV at 17 of 24 sites, fell at six, by up to 0.3 eV (about 25% of r²SCAN's gap), and rose at one, by 0.4. A site then also starts from the whole cell's other minima, which lowered about one in eight, by a median of 0.3 eV and up to 1.2. Others may be missed by as much. In cells eight times as large, 20 forms with two electrons trapped beside one H were relaxed again too. Five of the nine whose filled level lay over r²SCAN's conduction edge or within 0.3 eV of it gave them to the band, but none of 11 deeper ones. With their electrons kept, their levels moved by 0.05 eV (root mean square; 3% of r²SCAN's gap). With the hydroxyl, 13 r²SCAN levels differed in VASP by 0.02 eV (2% of the gap), and 11 lay on average 0.57 eV over the RPA's, HSE06's 0.36 over, DD-PBE0's 0.04 under and HISS's 0.06 over (19, 12, 1 and 2% of G₀W₀'s gap). The correction for images puts its whole charge at the H, which by a model of two point charges lowers its level by about 0.02 eV.", "lab_check": "We found no measured thermodynamic level or formation energy of this defect in an amorphous film, so those and their trends with composition are unchecked. r²SCAN and HSE06 make H a shallow donor in crystalline ZnO, In₂O₃ and β-Ga₂O₃, as H or muonium is observed to be, while DD-PBE0 and HISS put its (+1/−1) level 0.3 eV under β-Ga₂O₃'s conduction edge. In dense amorphous InGaZnO₄ each method makes the lowest H⁺ stabler than the lowest H⁻ up to the conduction edge, in all eight cells, and in HSE06 no neutral atom was stable at any of 58 sites, as measured carriers and muons imply. A hydroxyl beside two trapped electrons, which was searched after that check, is stabler than the cell's lowest H⁺ at the edge in one of them in DD-PBE0 and HISS, and in none in r²SCAN or HSE06. With no bar set, H⁻'s filled level there (at the 50 or so sites where it stood out from the valence band) was on average 27% shallower in HSE06 than a measured state that grows with H but may be OH's, and 3 to 6% deeper in HISS and DD-PBE0. Five of hydrogen's harmonic wavenumbers in crystalline ZnO and In₂O₃ were 5.3% from measured ones in r²SCAN (root mean square, with the stretches' anharmonicity taken out), which just misses our bar of 5%. HSE06's gap of amorphous InGaZnO₄ is 21% under measured ones, and DD-PBE0's and HISS's are 8 to 9% over.", "cell": {"atoms": "In28 Ga28 Zn14 O98", "side_Å": 13.07, "film's_density_g/cm³": 5.88}, "site": "cell 4, site 80, an O that was chosen at random, apart from its cell's others", "cell's_gap_eV": {"r²SCAN": 1.61, "HSE06": 2.73, "DD-PBE0": 3.7, "HISS": 3.65, "HSE06, relaxed": 2.79}, "calculated_static_permittivity_in_the_correction": 12.5, "charges": [{"charge": "+1", "starting_structures": "59, of which 5 went to another place or bonding", "hydrogen_is": "a hydroxyl", "hydrogen": [{"nearest_O_Å": 0.988, "next_O_Å": 1.91, "between_those_O_Å": 2.84, "nearest_O's_metals": "Ga at 1.99 Å (4 O), In at 2.24 Å (6 O), In at 2.25 Å (6 O)", "Bader_charge_e": 0.62}], "from_the_chosen_site_Å": 2.16, "film's_change": {"furthest_move": "O by 0.24 Å"}, "atoms_within_3.5_Å_xyz": "H 0.00 0.00 0.00; O -0.41 -0.77 -0.46; O 1.29 0.89 1.10; In 0.59 -2.44 0.67; Ga -2.26 -1.34 0.01; In -0.02 -0.46 -2.65; Ga 0.25 2.37 1.33; O -0.62 2.64 -0.31; O 2.14 -0.12 -1.81; O -2.61 -0.16 1.32; O 2.43 -1.53 0.66; O 0.04 -1.29 2.73; Ga -1.37 -0.05 2.70; In 3.14 0.61 0.06; O -0.97 1.74 2.62; O -1.44 -2.93 0.75; O -2.13 -0.09 -2.60; In 2.07 -0.36 2.70", "H's_wavenumbers_cm⁻¹": [3323, 1042, 838], "formation_energy_eV": {"r²SCAN": -0.5, "HSE06": -0.27, "DD-PBE0": 0.15, "HISS": 0.12, "HSE06, relaxed": -0.23}, "of_which_the_images'_correction_in_r²SCAN_eV": 0.13, "to_add_for_a_free_energy_eV": {"for its H, against 0.05 bar of H₂": {"100 °C": 0.44}}}, {"charge": "0", "searched_without": "any start from the hydroxyl beside trapped electrons, which with one electron may be a form too, and the lowest", "starting_structures": "2, of which 1 trapped their charge elsewhere in the film and 1 gave electrons to the conduction band", "no_form": "r²SCAN found none here, and the hybrids weren't tried."}, {"charge": "−1", "searched_as": "H⁻ on metal", "starting_structures": "45, of which 13 went to another place or bonding and 8 gave electrons to the conduction band", "hydrogen_is": "H on metal", "hydrogen": [{"nearest_O_Å": 2.58, "its_metals": "In at 1.86 Å (5 O), In at 2.00 Å (5 O)", "Bader_charge_e": -0.48}], "from_the_chosen_site_Å": 3.03, "film's_change": {"furthest_move": "O by 1.53 Å", "move_over_0.5_Å": "2 O", "bonds_broken": "2 In–O", "bonds_made": "1 In–O"}, "atoms_within_3.5_Å_xyz": "H 0.00 0.00 0.00; In 0.68 -0.24 1.72; In -0.10 -0.32 -1.97; O 1.67 1.56 1.20; O -0.82 -2.15 -1.21; Ga 1.16 2.34 -0.44; O -2.14 0.68 -1.60; O 1.15 1.48 -2.10; O -0.62 2.78 0.03; O 2.05 -1.79 1.05; O 1.75 -1.55 -1.94; O -1.09 0.12 2.85; Ga -2.26 2.05 -0.31; In 1.00 -2.87 -0.50; O -0.14 -2.36 2.24; In -2.84 -1.64 -1.21", "H's_wavenumbers_cm⁻¹": [1542, 754, 653], "highest_filled_Kohn–Sham_level_with_over_8%_on_H,_where_near_or_over_the_valence_edge_eV": {"HSE06": -2.5, "DD-PBE0": -3.42, "HISS": -3.34, "HSE06, relaxed": -2.5}, "formation_energy_eV": {"r²SCAN": 1.46, "HSE06": 1.32, "DD-PBE0": 0.9, "HISS": 0.99, "HSE06, relaxed": 1.29}, "of_which_the_images'_correction_in_r²SCAN_eV": 0.12, "to_add_for_a_free_energy_eV": {"for its H, against 0.05 bar of H₂": {"100 °C": 0.3}}}, {"charge": "−1", "searched_as": "a hydroxyl beside two trapped electrons", "starting_structures": "99, of which 23 went to another place or bonding, 39 gave electrons to the conduction band and 3 trapped their charge elsewhere in the film", "hydrogen_is": "a hydroxyl", "hydrogen": [{"nearest_O_Å": 0.984, "next_O_Å": 1.87, "between_those_O_Å": 2.77, "nearest_O's_metals": "Ga at 1.94 Å (4 O), In at 2.23 Å (6 O), In at 2.36 Å (6 O)", "Bader_charge_e": 0.62}], "trapped_electrons": {"of_the_highest_filled_level": "In with 3 O has 26% (and gains 0.70 e), In with 5 O has 11% (and gains 0.34 e)", "closest_of_those_metals": "In–In at 2.87 Å, against 3.54 in the perfect film"}, "from_the_chosen_site_Å": 2.07, "film's_change": {"furthest_move": "O by 1.62 Å", "move_over_0.5_Å": "3 O", "bonds_broken": "4 In–O", "bonds_made": "2 In–O"}, "atoms_within_3.5_Å_xyz": "H 0.00 0.00 0.00; O -0.39 -0.77 -0.47; O 1.27 0.74 1.16; Ga -2.18 -1.38 -0.02; Ga 0.23 2.28 1.30; In 0.70 -2.38 0.88; O -0.63 2.55 -0.35; In -0.06 -0.41 -2.64; O 2.04 0.13 -1.80; O -2.70 -0.23 1.27; Ga -1.50 -0.05 2.68; O -0.08 -1.24 2.83; In 3.07 0.78 0.05; O -1.05 1.73 2.53; O -1.34 -2.93 0.69; O -2.17 -0.04 -2.64; O 2.22 -2.61 -0.48", "H's_wavenumbers_cm⁻¹": [3376, 1017, 759], "trapped_electrons'_Kohn–Sham_level_eV": {"r²SCAN": -0.29, "HSE06": -0.85, "DD-PBE0": -1.69, "HISS": -1.31, "HSE06, relaxed": -0.96}, "formation_energy_eV": {"r²SCAN": 0.79, "HSE06": 0.62, "DD-PBE0": 0.25, "HISS": 0.54, "HSE06, relaxed": 0.58}, "of_which_the_images'_correction_in_r²SCAN_eV": 0.06, "to_add_for_a_free_energy_eV": {"for its H, against 0.05 bar of H₂": {"100 °C": 0.44}}, "relaxed_at_+1,_in_r²SCAN_at_the_lower_cutoff": {"over_the_form_given_at_+1_eV": 0.0, "film's_furthest_atom_from_its_first_place_Å": 0.25}}], "level_(+1/−1)_from_the_conduction_edge_eV": {"r²SCAN": 0.64, "HSE06": 0.44, "DD-PBE0": 0.05, "HISS": 0.21, "HSE06, relaxed": 0.4}, "that_level_with_each_form_at_−1_eV": {"searched as H⁻ on metal": {"r²SCAN": 0.98, "HSE06": 0.79, "DD-PBE0": 0.38, "HISS": 0.44, "HSE06, relaxed": 0.76}, "searched as a hydroxyl beside two trapped electrons": {"r²SCAN": 0.64, "HSE06": 0.44, "DD-PBE0": 0.05, "HISS": 0.21, "HSE06, relaxed": 0.4}}, "stable_charge_at_the_conduction_edge,_before_any_hop": {"r²SCAN": "+1", "HSE06": "+1", "DD-PBE0": "+1", "HISS": "+1", "HSE06, relaxed": "+1"}, "those_methods_agree_on_it": true, "notes": ["In the second form at −1, in r²SCAN, the highest filled level lies over the conduction edge or within 0.3 eV of it, so in a larger cell the band may take its electrons.", "In the second form at −1, a start whose charge was trapped further off, and so doesn't count as this defect's, lay 0.8 eV lower in the search."], "note_on_the_runs": "A run of rough relaxations has up to four, with the time of all and the steps of the longest.", "run_times": ["rough r²SCAN relaxations of a search, in our DFT code, 32 runs (168 to 169 atoms): 49 to 646 s each on 8 vCPUs (AMD EPYC, Intel Xeon).", "relaxations with a learned potential, and not DFT, 2 runs (169 atoms): 7 s each on one shared H100.", "r²SCAN relaxation and single point, in our DFT code, 3 runs (169 atoms): 224 to 527 s each on 8 vCPUs (AMD EPYC, Intel Xeon).", "single points in HSE06, DD-PBE0, HISS, with the search for lower states, in our DFT code, 3 runs (168 to 169 atoms): 50 to 63 s each on one H200.", "HSE06 relaxation and single point, in our DFT code, 2 runs (168 to 169 atoms): 23 to 26 s each on one H200.", "r²SCAN force constants by finite differences, in our DFT code, 3 runs (169 atoms): 238 to 631 s each on 8 vCPUs (AMD EPYC, Intel Xeon).", "HSE06 relaxation and single point, in our DFT code, 2 runs (169 atoms): 26 s each on one H100.", "the molecule H₂ in each method, in our DFT code (2 atoms): 50 s on one H200.", "rough r²SCAN relaxations of a search, in our DFT code, 27 runs (168 to 169 atoms): 233 to 2,216 s each on 4 vCPUs (AMD EPYC, Intel Xeon).", "single points in HSE06, DD-PBE0, HISS, with the search for lower states, in our DFT code (169 atoms): 45 s on one H100.", "r²SCAN relaxation and single point, in our DFT code (168 atoms): 19 s on one H200.", "single points in r²SCAN, HSE06, DD-PBE0, HISS, with the search for lower states, in our DFT code (168 atoms): 133 s on one H200.", "single points in HSE06, with the search for lower states, in our DFT code (168 atoms): 43 s on one H200."]}